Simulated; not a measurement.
{"formula": "LaRuSb2", "space_group": "P4/nmm", "property": "orbital make-up of the electronic states", "method": {"name": "r²SCAN+rVV10, with Löwdin's projections of the states", "program": "our DFT code", "known_error": "In our tests on 61 crystals, our DFT code and VASP agreed within 0.05 eV on a centre and 1 point on a share nine times in ten, but another choice of orbitals often changes a share by 10 to 60% of itself, and typically moves a centre by 0.1 eV, or by 0.3 for an early metal's d and 0.7 for a metal's p."}, "notes": ["Our DFT code projects the states on free atoms' orbitals, made orthogonal by Löwdin's method, and our own script averages over energy, so counts and shares are approximate.", "A shell's centre is the mean energy of the middle 80% of its filled states, over all its element's atoms, and its marks are the means around their 10% and 90% points. Its count includes its share of the bonds, so a formally empty shell has one too.", "Energies are from the Fermi level, and states are counted down to −12 eV, or −17 for La 5d, Sb 5s and Sb 5p. A shell may have gaps between its marks, so its centre is a mean and needn't be a level. Weight in a distant band can pull a mark far out, and the centre too.", "Densities of states are of both spins, and are converged to about 5%, except beside narrow peaks and in dips. Those at the Fermi level are averaged over about 0.1 eV, so beside a steep edge they take in its tail.", "The rest of the states lies in shells that aren't named, such as most elements' outer s, or in no orbital, as between the atoms. Most metals' empty p shells aren't projected on, so their neighbours' counts and shares take in part of that weight.", "The d shell of La is wide enough to take in part of the neighbours' states, so its weight in the filled states and at the Fermi level can be too high.", "The f shell of La is empty in the free atom, so its count is mixed in from other states, and its weight in the filled states and at the Fermi level depends much on the projection.", "These states are calculated without spin–orbit coupling, which would split Sb 5p."], "structure": {"origin_choice": 2, "cell": {"a": 4.428, "c": 10.21}, "sites": [["La", "2c", 0.25, 0.25, 0.2482], ["Ru", "2a", 0.75, 0.25, 0], ["Sb", "2b", 0.75, 0.25, 0.5], ["Sb", "2c", 0.25, 0.25, 0.8644]], "relaxed_in": "r²SCAN+rVV10", "starting_structure": "a calculated one from the Alexandria database"}, "values": {"filled_shells": {"La 5d": {"electrons_per_atom": 2.2, "centre_eV": -2.65, "lower_mark_eV": null, "upper_mark_eV": -0.5}, "La 4f": {"electrons_per_atom": 0.2, "centre_eV": -1.63, "lower_mark_eV": -4.8, "upper_mark_eV": -0.3}, "Ru 4d": {"electrons_per_atom": 7.6, "centre_eV": -2.19, "lower_mark_eV": -4.4, "upper_mark_eV": -0.8}, "Sb 5s": {"electrons_per_atom": 1.6, "centre_eV": -9.53, "lower_mark_eV": -10.7, "upper_mark_eV": -5.2}, "Sb 5p": {"electrons_per_atom": 3.3, "centre_eV": -3.05, "lower_mark_eV": -5.2, "upper_mark_eV": -1.0}}, "states_at_the_fermi_level_per_eV_per_atom": 0.43, "mean_states_per_eV_per_atom_in_ranges_from_the_fermi_level": {"−1.5 to 0 eV": 0.81, "−0.3 to 0 eV": 0.53, "0 to 0.3 eV": 0.37, "0 to 1.5 eV": 0.61}, "shares_at_the_fermi_level_percent": {"La 5d": 31, "Ru 4d": 29, "Sb 5p": 28, "La 4f": 5, "Sb 5s": 2, "the rest": 6}, "states_at_the_fermi_level_per_eV_per_atom_of_its_element": {"La 5d": 0.52, "La 4f": 0.077, "Ru 4d": 0.5, "Sb 5s": 0.018, "Sb 5p": 0.24}}, "ground_state": {"method": "r²SCAN+rVV10", "program": "our DFT code", "energy_above_hull_meV_per_atom": 63, "magnetic_order": "none"}, "notes_on_the_results": {"notes": ["Part of La 5d lies far down, among the s bands, which pull its lower mark down to −8.0 eV, so that isn't given as a value.", "Within 1.5 eV of the Fermi level the density of states, per eV and atom and averaged over about 0.1 eV, is highest (1.47) at +1.20 eV. It stays above half of that from +1.02 to +1.33 eV. Within 1.5 eV of the Fermi level it is lowest (0.29) at the upper end of that range."]}, "run_times": {"this_property": ["Our DFT code, r²SCAN+rVV10 single point with density of states (8 atoms, 256 k-points, 1,575-point k-mesh for the density of states): 18 s on 16 vCPUs (AMD EPYC)."]}}